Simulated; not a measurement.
{"material": "amorphous Al₀.₆Si₀.₄O₁.₀₃N₀.₄₄ on InP", "family": "amorphous insulators on silicon, germanium and other cubic channels", "design": {"channel": "InP", "host": "Al", "guest": "Si", "share": 0.4, "nitrogen": 0.3}, "what": "one periodic stack of amorphous Al₀.₆Si₀.₄O₁.₀₃N₀.₄₄ and InP(001), with two interfaces", "formula": "Al42In48N34O80P40Si28", "method": "A stack is periodic, with two abrupt interfaces on InP(001), and has no native oxide, interlayer, hydrogen or fixed charge. Both of the channel's faces end in In. The insulator has just enough extra anions to take the electrons of the faces' cut bonds. The insulator was melted and quenched between the faces by the learned potential PET-MAD, with every mass set to 25 u, under restraints that keep the channel whole, its back bonds free of anions, the anions apart and the film unpolarised. Then r²SCAN relaxed it for up to about eight steps at one k-point, with the channel's inner planes held, and lined up the two sides by the potentials at their atoms. The insulator's edges are medians over 6 cells of the glass alone, which PET-MAD quenched and r²SCAN relaxed. They are from PBE0 with 1/ε∞ of exact exchange, in one snapshot of PET-MAD's zero-point and 300 K vibrations. The channel's edges are HSE06's at r²SCAN's lattice, with the valence edge raised as spin–orbit coupling raises r²SCAN's. The code is our DFT code, but for the channel's lattice and spin–orbit shift and the glass's ε∞, which are VASP's.", "check_against_measurements": {"summary": "This method failed its check, against internal photoemission from one group on 12 channels and photoemission from seven groups on silicon. Between channels, a change in the insulator's conduction edge over the channel's valence edge was 0.68 eV off (root mean square), where 0.5 was allowed and predicting no change gives 0.70. A change of insulator was 0.69 eV off for electrons, against 0.64, and 0.87 for holes, against 0.92. Without silica, both were about twice as far off as predicting no change. Against internal photoemission, the conduction edges of insulators other than silica lay 0.5 eV too low on silicon, on average, and 0.5 eV too high on germanium. Barriers for holes were 0.7 eV too high on average, and Al₂O₃'s and HfO₂'s on silicon 0.9 to 2.3 eV too high. Nine of the alloy channels weren't compared, SiGe among them. The channel's gap, which the barrier for electrons subtracts, is unchecked, as are the density, the permittivity and the bonds.", "properties": {}}, "caveats": ["The potential feels no long-range field, and it sets where the ions near the interface end up, and so the interface's dipole. Melting eight pairs again in r²SCAN moved their mean barriers by up to 0.7 eV, and the standard errors leave that out.", "A stack has a gap if r²SCAN gives it over 0.3 eV at its one k-point. The others are averaged in, and the mean is unsound if they are the majority.", "By our own rule, a cell is partly crystallised if its cations' strongest Bragg peak is over half a perfect crystal's. Glassy ones have 0.15 to 0.4 of it, and some lie between.", "The hybrid's gaps of these glasses can miss those of real films by about 2 eV either way. Silica's is 9.9 eV against a measured 8.9 (Afanas'ev and Stesmans, 2000)."], "against_photoemission": "This very pair wasn't compared. In the check's Al₂O₃ on InP, the insulator's conduction edge over the channel's valence edge is within 0.1 eV of one group's measured value, and the barrier for holes is 1.08 eV above what follows from that group's gap of the insulator. Nitrogen moves the valence edge, and this design may miss by another amount.", "this_stack": {"electron_barrier_ev": 3.642, "hole_barrier_ev": 1.332, "r2scan_gap_at_one_k_point_ev": 0.864}, "mean_of_all_stacks": {"electron_barrier_ev": 3.11, "hole_barrier_ev": 1.859, "percent_with_a_gap": 80.0}, "partly_crystallised": false, "strongest_bragg_peak_of_the_cations": 0.159, "mean_atom_of_the_channel_faces": {"bonds_to_insulator_anions": 2.125, "bonds_to_insulator_cations": 0.5, "bonds_along_the_face": 0.0, "share_with_under_four_bonds": 0.0}, "largest_force_left_ev_angstrom": 0.047, "quench_ps": 13.8, "structure_from_learned_potential": {"lattice_angstrom": [[11.81, 0.0, 0.0], [0.0, 11.81, 0.0], [0.0, 0.0, 34.161]], "sites_fractional": [["In", 0.9852, 0.0201, 0.4306], ["In", 0.2495, 0.2887, 0.4324], ["In", 0.0039, 0.5159, 0.4159], ["In", 0.2625, 0.7718, 0.423], ["In", 0.4915, 0.9889, 0.4402], ["In", 0.7815, 0.2992, 0.4393], ["In", 0.5169, 0.5259, 0.4302], ["In", 0.7583, 0.761, 0.4351], ["P", 0.1355, 0.388, 0.3804], ["P", 0.3743, 0.1339, 0.3957], ["P", 0.1221, 0.8936, 0.389], ["P", 0.3846, 0.6355, 0.3863], ["P", 0.6317, 0.3801, 0.3918], ["P", 0.8684, 0.1459, 0.3891], ["P", 0.6274, 0.8861, 0.3933], ["P", 0.8698, 0.6448, 0.385], ["In", 0.0033, 0.2532, 0.3446], ["In", 0.2587, 0.0133, 0.3467], ["In", 0.0076, 0.7609, 0.3442], ["In", 0.2633, 0.5111, 0.3423], ["In", 0.5011, 0.25, 0.3486], ["In", 0.753, 0.0066, 0.3471], ["In", 0.5119, 0.7628, 0.3453], ["In", 0.7503, 0.5016, 0.3451], ["P", 0.125, 0.125, 0.3025], ["P", 0.375, 0.375, 0.3025], ["P", 0.125, 0.625, 0.3025], ["P", 0.375, 0.875, 0.3025], ["P", 0.625, 0.125, 0.3025], ["P", 0.875, 0.375, 0.3025], ["P", 0.625, 0.625, 0.3025], ["P", 0.875, 0.875, 0.3025], ["In", 0.0, 0.0, 0.2593], ["In", 0.25, 0.25, 0.2593], ["In", 0.0, 0.5, 0.2593], ["In", 0.25, 0.75, 0.2593], ["In", 0.5, 0.0, 0.2593], ["In", 0.75, 0.25, 0.2593], ["In", 0.5, 0.5, 0.2593], ["In", 0.75, 0.75, 0.2593], ["P", 0.125, 0.375, 0.2161], ["P", 0.375, 0.125, 0.2161], ["P", 0.125, 0.875, 0.2161], ["P", 0.375, 0.625, 0.2161], ["P", 0.625, 0.375, 0.2161], ["P", 0.875, 0.125, 0.2161], ["P", 0.625, 0.875, 0.2161], ["P", 0.875, 0.625, 0.2161], ["In", 0.0, 0.25, 0.1729], ["In", 0.25, 0.0, 0.1729], ["In", 0.0, 0.75, 0.1729], ["In", 0.25, 0.5, 0.1729], ["In", 0.5, 0.25, 0.1729], ["In", 0.75, 0.0, 0.1729], ["In", 0.5, 0.75, 0.1729], ["In", 0.75, 0.5, 0.1729], ["P", 0.125, 0.125, 0.1296], ["P", 0.375, 0.375, 0.1296], ["P", 0.125, 0.625, 0.1296], ["P", 0.375, 0.875, 0.1296], ["P", 0.625, 0.125, 0.1296], ["P", 0.875, 0.375, 0.1296], ["P", 0.625, 0.625, 0.1296], ["P", 0.875, 0.875, 0.1296], ["In", 0.0239, 0.98, 0.0864], ["In", 0.2612, 0.243, 0.086], ["In", 0.0059, 0.4943, 0.0839], ["In", 0.2528, 0.7483, 0.0852], ["In", 0.5027, 0.9982, 0.0897], ["In", 0.7661, 0.2414, 0.0859], ["In", 0.5012, 0.4986, 0.085], ["In", 0.7686, 0.7306, 0.0902], ["P", 0.1416, 0.3613, 0.0398], ["P", 0.4028, 0.1265, 0.0412], ["P", 0.1519, 0.8681, 0.0321], ["P", 0.3697, 0.6213, 0.0413], ["P", 0.6493, 0.3839, 0.0442], ["P", 0.9048, 0.1061, 0.0442], ["P", 0.6223, 0.8521, 0.0564], ["P", 0.9052, 0.6443, 0.0414], ["In", 0.0637, 0.1941, 0.0016], ["In", 0.314, 0.9817, 0.9953], ["In", 0.05, 0.7371, 0.9785], ["In", 0.2403, 0.5081, 0.9927], ["In", 0.5611, 0.2299, 0.0042], ["In", 0.7652, 0.958, 0.0205], ["In", 0.5121, 0.7443, 0.0053], ["In", 0.7668, 0.5266, 0.0048], ["Al", 0.235, 0.7526, 0.7224], ["O", 0.9791, 0.8719, 0.7184], ["O", 0.8066, 0.1932, 0.4894], ["O", 0.886, 0.9324, 0.6085], ["N", 0.8114, 0.5212, 0.9427], ["N", 0.7711, 0.7345, 0.751], ["O", 0.9695, 0.3448, 0.8226], ["O", 0.0148, 0.757, 0.5082], ["Si", 0.1643, 0.1469, 0.9222], ["Al", 0.5765, 0.9213, 0.938], ["Si", 0.5738, 0.5508, 0.6627], ["O", 0.7647, 0.7561, 0.5841], ["O", 0.5756, 0.4954, 0.9156], ["N", 0.6672, 0.5627, 0.6239], ["N", 0.5204, 0.9107, 0.6799], ["Si", 0.1364, 0.5655, 0.857], ["O", 0.6444, 0.0933, 0.7597], ["N", 0.8003, 0.8504, 0.8763], ["O", 0.6946, 0.2543, 0.6635], ["O", 0.6733, 0.6385, 0.8796], ["O", 0.0303, 0.1252, 0.807], ["N", 0.752, 0.4289, 0.8689], ["Al", 0.7091, 0.8527, 0.7807], ["Al", 0.492, 0.7745, 0.805], ["O", 0.2184, 0.7277, 0.4824], ["O", 0.0335, 0.521, 0.6422], ["O", 0.15, 0.0524, 0.89], ["O", 0.0661, 0.5461, 0.4754], ["Si", 0.4034, 0.4043, 0.4956], ["O", 0.8871, 0.8784, 0.4543], ["N", 0.351, 0.3078, 0.8312], ["Al", 0.9609, 0.8905, 0.4996], ["O", 0.3774, 0.7757, 0.7216], ["O", 0.3483, 0.8431, 0.6244], ["O", 0.5194, 0.4806, 0.4916], ["Al", 0.3034, 0.5761, 0.643], ["O", 0.0247, 0.4431, 0.742], ["O", 0.9427, 0.3779, 0.5314], ["O", 0.216, 0.1066, 0.9653], ["Al", 0.8891, 0.1006, 0.5205], ["Al", 0.6353, 0.6682, 0.7386], ["O", 0.0904, 0.541, 0.812], ["Al", 0.9056, 0.1978, 0.9161], ["Si", 0.9293, 0.2064, 0.8243], ["O", 0.9341, 0.384, 0.4469], ["Al", 0.1611, 0.1379, 0.7742], ["O", 0.9483, 0.379, 0.9139], ["Al", 0.0724, 0.3203, 0.7215], ["O", 0.03, 0.5913, 0.8872], ["Si", 0.142, 0.1526, 0.5025], ["Al", 0.7896, 0.3088, 0.5238], ["Si", 0.8879, 0.8606, 0.8351], ["Si", 0.335, 0.9637, 0.7922], ["N", 0.3655, 0.852, 0.8194], ["O", 0.3887, 0.6742, 0.5317], ["Si", 0.288, 0.3467, 0.8739], ["O", 0.4418, 0.5584, 0.6535], ["Al", 0.0641, 0.4109, 0.7885], ["Al", 0.8564, 0.6441, 0.7855], ["N", 0.502, 0.0448, 0.4959], ["N", 0.3994, 0.4225, 0.7645], ["O", 0.3317, 0.441, 0.533], ["O", 0.3517, 0.4281, 0.4516], ["O", 0.8061, 0.4645, 0.6874], ["N", 0.2238, 0.0344, 0.8071], ["O", 0.6676, 0.583, 0.5516], ["Al", 0.6182, 0.2173, 0.911], ["O", 0.9341, 0.1649, 0.8686], ["Al", 0.5158, 0.9854, 0.5486], ["N", 0.401, 0.6458, 0.8072], ["O", 0.8598, 0.0573, 0.9331], ["O", 0.3991, 0.8769, 0.5445], ["O", 0.6131, 0.6492, 0.6908], ["Si", 0.5012, 0.3185, 0.8314], ["O", 0.5306, 0.2958, 0.9473], ["N", 0.6076, 0.069, 0.9241], ["O", 0.2543, 0.4323, 0.6313], ["O", 0.0409, 0.1925, 0.9409], ["O", 0.8074, 0.5128, 0.795], ["Si", 0.4906, 0.88, 0.6345], ["O", 0.5552, 0.2604, 0.869], ["N", 0.9422, 0.7276, 0.8251], ["Al", 0.7981, 0.3229, 0.6982], ["O", 0.0907, 0.0259, 0.5913], ["O", 0.4598, 0.8907, 0.9711], ["O", 0.5106, 0.2398, 0.7134], ["N", 0.1958, 0.7404, 0.7731], ["O", 0.3083, 0.6374, 0.5962], ["Al", 0.4099, 0.1296, 0.6073], ["N", 0.2646, 0.1716, 0.6181], ["Al", 0.9014, 0.7452, 0.7185], ["Al", 0.0252, 0.3891, 0.4882], ["N", 0.7986, 0.2357, 0.8068], ["Si", 0.4627, 0.5266, 0.7922], ["Si", 0.6891, 0.2149, 0.7762], ["O", 0.6545, 0.9579, 0.5594], ["O", 0.7055, 0.3154, 0.7408], ["N", 0.2065, 0.6752, 0.6721], ["O", 0.347, 0.1916, 0.7613], ["Al", 0.4907, 0.1362, 0.7536], ["Si", 0.1071, 0.6585, 0.5021], ["Si", 0.013, 0.9487, 0.6214], ["Si", 0.469, 0.4166, 0.9359], ["N", 0.0307, 0.05, 0.4924], ["O", 0.0826, 0.8213, 0.6285], ["O", 0.8721, 0.1965, 0.5595], ["O", 0.4289, 0.1306, 0.5567], ["Al", 0.8591, 0.8945, 0.9243], ["O", 0.1891, 0.8881, 0.6964], ["N", 0.0268, 0.0275, 0.6628], ["Si", 0.0706, 0.9668, 0.7055], ["O", 0.1361, 0.1918, 0.5483], ["Al", 0.1092, 0.3925, 0.6419], ["Si", 0.4045, 0.1392, 0.5094], ["N", 0.089, 0.5643, 0.9682], ["N", 0.1852, 0.7004, 0.8524], ["Al", 0.0374, 0.7549, 0.8766], ["N", 0.5393, 0.7651, 0.6043], ["Al", 0.8183, 0.3923, 0.8212], ["O", 0.562, 0.805, 0.7545], ["Al", 0.7815, 0.9011, 0.5731], ["Al", 0.9855, 0.5187, 0.9308], ["Al", 0.5492, 0.3758, 0.7434], ["O", 0.6949, 0.346, 0.5604], ["Si", 0.6311, 0.503, 0.8666], ["O", 0.7017, 0.1209, 0.9942], ["N", 0.9421, 0.2612, 0.6989], ["Al", 0.719, 0.4652, 0.5862], ["O", 0.4863, 0.0007, 0.6084], ["Si", 0.6724, 0.7873, 0.8694], ["N", 0.0453, 0.2613, 0.6159], ["O", 0.8606, 0.4384, 0.6049], ["Si", 0.314, 0.3134, 0.7807], ["O", 0.9169, 0.676, 0.6706], ["O", 0.0115, 0.9118, 0.8516], ["Si", 0.4683, 0.8774, 0.7228], ["O", 0.74, 0.4126, 0.4888], ["O", 0.5727, 0.5458, 0.7613], ["N", 0.5342, 0.4657, 0.8333], ["O", 0.175, 0.3122, 0.6821], ["Al", 0.0656, 0.6868, 0.7914], ["Al", 0.3541, 0.7938, 0.5035], ["Al", 0.2915, 0.5717, 0.5501], ["O", 0.4074, 0.4694, 0.9728], ["Al", 0.6588, 0.5318, 0.5019], ["N", 0.7324, 0.9123, 0.9608], ["O", 0.2305, 0.2536, 0.9028], ["Al", 0.8735, 0.5287, 0.6504], ["O", 0.8658, 0.9537, 0.5321], ["Si", 0.654, 0.6815, 0.5922], ["Si", 0.8082, 0.395, 0.9136], ["N", 0.9879, 0.8068, 0.9272], ["N", 0.1672, 0.299, 0.7729], ["O", 0.2725, 0.1031, 0.4968], ["O", 0.3853, 0.405, 0.8999], ["O", 0.9752, 0.6588, 0.7522], ["O", 0.6386, 0.6468, 0.9783], ["N", 0.7638, 0.2633, 0.9266], ["Al", 0.1053, 0.0269, 0.8421], ["Al", 0.2241, 0.8223, 0.6503], ["N", 0.6319, 0.7956, 0.8233], ["O", 0.15, 0.6011, 0.5416], ["O", 0.4577, 0.2545, 0.6409], ["O", 0.5822, 0.8128, 0.9042], ["N", 0.1297, 0.2758, 0.4776], ["O", 0.4253, 0.2691, 0.4957], ["Al", 0.0587, 0.6698, 0.6535], ["Al", 0.3005, 0.2927, 0.6486], ["Si", 0.282, 0.7321, 0.8136], ["Al", 0.6791, 0.6048, 0.932], ["Si", 0.5656, 0.2825, 0.6722], ["Al", 0.935, 0.319, 0.5803], ["O", 0.196, 0.4485, 0.8688], ["O", 0.3909, 0.8434, 0.457], ["N", 0.5564, 0.267, 0.7891], ["O", 0.8258, 0.9265, 0.8], ["O", 0.6589, 0.6331, 0.4625], ["Al", 0.4008, 0.7544, 0.5797], ["O", 0.1085, 0.071, 0.7326], ["Si", 0.7276, 0.061, 0.9508], ["N", 0.4266, 0.9871, 0.7547], ["Al", 0.9952, 0.1765, 0.6613], ["Si", 0.1409, 0.1574, 0.5939], ["O", 0.5669, 0.4207, 0.6862]]}, "structure_after_r2scan": {"lattice_angstrom": [[11.81, 0.0, 0.0], [0.0, 11.81, 0.0], [0.0, 0.0, 34.161]], "sites_fractional": [["In", 0.9681, 0.0114, 0.4321], ["In", 0.2311, 0.2788, 0.4351], ["In", 0.9909, 0.5078, 0.4166], ["In", 0.2465, 0.7634, 0.4238], ["In", 0.4728, 0.9794, 0.4427], ["In", 0.7637, 0.2919, 0.4391], ["In", 0.4997, 0.5188, 0.4312], ["In", 0.7417, 0.7502, 0.4361], ["P", 0.1262, 0.383, 0.3812], ["P", 0.3636, 0.1296, 0.3967], ["P", 0.1117, 0.8914, 0.3897], ["P", 0.3733, 0.6319, 0.3865], ["P", 0.6182, 0.3777, 0.3913], ["P", 0.8587, 0.1413, 0.3892], ["P", 0.616, 0.8825, 0.3948], ["P", 0.8603, 0.6409, 0.3855], ["In", 0.997, 0.2471, 0.3452], ["In", 0.2535, 0.0079, 0.3474], ["In", 0.0017, 0.7554, 0.345], ["In", 0.2562, 0.5039, 0.3429], ["In", 0.4938, 0.2439, 0.3491], ["In", 0.7465, 0.0002, 0.3479], ["In", 0.5056, 0.7575, 0.3463], ["In", 0.7442, 0.4958, 0.3457], ["P", 0.125, 0.125, 0.3025], ["P", 0.375, 0.375, 0.3025], ["P", 0.125, 0.625, 0.3025], ["P", 0.375, 0.875, 0.3025], ["P", 0.625, 0.125, 0.3025], ["P", 0.875, 0.375, 0.3025], ["P", 0.625, 0.625, 0.3025], ["P", 0.875, 0.875, 0.3025], ["In", 0.0, 0.0, 0.2593], ["In", 0.25, 0.25, 0.2593], ["In", 0.0, 0.5, 0.2593], ["In", 0.25, 0.75, 0.2593], ["In", 0.5, 0.0, 0.2593], ["In", 0.75, 0.25, 0.2593], ["In", 0.5, 0.5, 0.2593], ["In", 0.75, 0.75, 0.2593], ["P", 0.125, 0.375, 0.2161], ["P", 0.375, 0.125, 0.2161], ["P", 0.125, 0.875, 0.2161], ["P", 0.375, 0.625, 0.2161], ["P", 0.625, 0.375, 0.2161], ["P", 0.875, 0.125, 0.2161], ["P", 0.625, 0.875, 0.2161], ["P", 0.875, 0.625, 0.2161], ["In", 0.0, 0.25, 0.1729], ["In", 0.25, 0.0, 0.1729], ["In", 0.0, 0.75, 0.1729], ["In", 0.25, 0.5, 0.1729], ["In", 0.5, 0.25, 0.1729], ["In", 0.75, 0.0, 0.1729], ["In", 0.5, 0.75, 0.1729], ["In", 0.75, 0.5, 0.1729], ["P", 0.125, 0.125, 0.1296], ["P", 0.375, 0.375, 0.1296], ["P", 0.125, 0.625, 0.1296], ["P", 0.375, 0.875, 0.1296], ["P", 0.625, 0.125, 0.1296], ["P", 0.875, 0.375, 0.1296], ["P", 0.625, 0.625, 0.1296], ["P", 0.875, 0.875, 0.1296], ["In", 0.0206, 0.9814, 0.0859], ["In", 0.2569, 0.2455, 0.0858], ["In", 0.0022, 0.4954, 0.0834], ["In", 0.2491, 0.7504, 0.085], ["In", 0.4982, 0.0018, 0.089], ["In", 0.7615, 0.2433, 0.0855], ["In", 0.4965, 0.5004, 0.0847], ["In", 0.7648, 0.7341, 0.0898], ["P", 0.1294, 0.3573, 0.0398], ["P", 0.3907, 0.1253, 0.0407], ["P", 0.1369, 0.8624, 0.0321], ["P", 0.3563, 0.6156, 0.0414], ["P", 0.639, 0.3808, 0.0436], ["P", 0.8928, 0.1025, 0.0444], ["P", 0.6113, 0.8483, 0.0568], ["P", 0.8946, 0.6409, 0.0402], ["In", 0.0495, 0.189, 0.0019], ["In", 0.2951, 0.9786, 0.9967], ["In", 0.0218, 0.7269, 0.9775], ["In", 0.2171, 0.5042, 0.9919], ["In", 0.5462, 0.2293, 0.0031], ["In", 0.7506, 0.9569, 0.0197], ["In", 0.4958, 0.7414, 0.006], ["In", 0.7497, 0.5268, 0.0039], ["Al", 0.2017, 0.741, 0.7235], ["O", 0.9459, 0.8604, 0.7188], ["O", 0.7813, 0.1818, 0.4888], ["O", 0.8534, 0.9223, 0.6091], ["N", 0.7845, 0.5134, 0.9418], ["N", 0.7364, 0.7269, 0.7519], ["O", 0.9336, 0.3362, 0.823], ["O", 0.9925, 0.7478, 0.5092], ["Si", 0.1372, 0.1398, 0.9227], ["Al", 0.5542, 0.9153, 0.9392], ["Si", 0.5356, 0.5397, 0.6642], ["O", 0.7299, 0.7444, 0.5869], ["O", 0.5466, 0.4908, 0.9154], ["N", 0.6134, 0.5465, 0.6219], ["N", 0.4853, 0.9036, 0.681], ["Si", 0.1022, 0.555, 0.8573], ["O", 0.6079, 0.0803, 0.7605], ["N", 0.7699, 0.8447, 0.8767], ["O", 0.6574, 0.2414, 0.6637], ["O", 0.6463, 0.6302, 0.8785], ["O", 0.9973, 0.1175, 0.8069], ["N", 0.7188, 0.4169, 0.8693], ["Al", 0.6739, 0.8455, 0.7814], ["Al", 0.4586, 0.765, 0.8058], ["O", 0.1959, 0.7187, 0.4825], ["O", 0.002, 0.5089, 0.6431], ["O", 0.1176, 0.0462, 0.8906], ["O", 0.0438, 0.5372, 0.4763], ["Si", 0.381, 0.3951, 0.4958], ["O", 0.8693, 0.8691, 0.4547], ["N", 0.3179, 0.3022, 0.8317], ["Al", 0.937, 0.8815, 0.5014], ["O", 0.3434, 0.7658, 0.7218], ["O", 0.3135, 0.8333, 0.6253], ["O", 0.4995, 0.4671, 0.492], ["Al", 0.2679, 0.5644, 0.6452], ["O", 0.9854, 0.43, 0.7424], ["O", 0.9162, 0.3661, 0.5319], ["O", 0.1907, 0.0997, 0.9658], ["Al", 0.8588, 0.0888, 0.5214], ["Al", 0.6012, 0.6597, 0.7387], ["O", 0.0574, 0.531, 0.8122], ["Al", 0.8807, 0.195, 0.9164], ["Si", 0.8953, 0.1969, 0.8242], ["O", 0.9153, 0.3772, 0.4462], ["Al", 0.135, 0.1289, 0.774], ["O", 0.9163, 0.366, 0.9141], ["Al", 0.0342, 0.3071, 0.7225], ["O", 0.9949, 0.5808, 0.887], ["Si", 0.1147, 0.1419, 0.5037], ["Al", 0.7616, 0.2968, 0.5238], ["Si", 0.8558, 0.8527, 0.8351], ["Si", 0.2999, 0.9528, 0.7937], ["N", 0.3316, 0.8411, 0.8206], ["O", 0.3623, 0.6635, 0.5332], ["Si", 0.2576, 0.3407, 0.8746], ["O", 0.4018, 0.5544, 0.6611], ["Al", 0.0282, 0.4013, 0.7888], ["Al", 0.8205, 0.6359, 0.7866], ["N", 0.475, 0.0359, 0.4984], ["N", 0.366, 0.4124, 0.7648], ["O", 0.311, 0.4297, 0.5338], ["O", 0.3302, 0.4235, 0.452], ["O", 0.768, 0.4508, 0.6863], ["N", 0.19, 0.0246, 0.8084], ["O", 0.643, 0.575, 0.5514], ["Al", 0.5873, 0.2097, 0.9105], ["O", 0.902, 0.1572, 0.8688], ["Al", 0.4842, 0.9749, 0.5513], ["N", 0.3678, 0.6358, 0.8077], ["O", 0.8364, 0.0528, 0.9331], ["O", 0.367, 0.8673, 0.5457], ["O", 0.5886, 0.6364, 0.6906], ["Si", 0.4679, 0.3099, 0.8316], ["O", 0.5015, 0.2911, 0.947], ["N", 0.5811, 0.0634, 0.9256], ["O", 0.2212, 0.4194, 0.633], ["O", 0.0164, 0.189, 0.9418], ["O", 0.7688, 0.5058, 0.7965], ["Si", 0.4559, 0.871, 0.6356], ["O", 0.5195, 0.2501, 0.8693], ["N", 0.9088, 0.7191, 0.8255], ["Al", 0.7612, 0.3096, 0.698], ["O", 0.0552, 0.0157, 0.5912], ["O", 0.4385, 0.8858, 0.9729], ["O", 0.4723, 0.2268, 0.7138], ["N", 0.1618, 0.731, 0.7743], ["O", 0.2817, 0.6228, 0.5979], ["Al", 0.3748, 0.1202, 0.6081], ["N", 0.2299, 0.1585, 0.6201], ["Al", 0.8664, 0.735, 0.7194], ["Al", 0.0003, 0.379, 0.4892], ["N", 0.7639, 0.2252, 0.8067], ["Si", 0.4295, 0.5174, 0.7921], ["Si", 0.6535, 0.2022, 0.7765], ["O", 0.624, 0.9476, 0.5601], ["O", 0.6692, 0.3023, 0.7409], ["N", 0.1707, 0.6648, 0.6732], ["O", 0.3082, 0.1813, 0.7625], ["Al", 0.4534, 0.1251, 0.7547], ["Si", 0.085, 0.6494, 0.5029], ["Si", 0.9802, 0.9376, 0.6221], ["Si", 0.4409, 0.4121, 0.9354], ["N", 0.0039, 0.0395, 0.4942], ["O", 0.049, 0.8098, 0.6289], ["O", 0.8387, 0.1874, 0.5596], ["O", 0.3948, 0.1257, 0.5575], ["Al", 0.8329, 0.8903, 0.924], ["O", 0.1554, 0.8774, 0.6975], ["N", 0.9953, 0.016, 0.6633], ["Si", 0.0376, 0.9562, 0.7064], ["O", 0.1099, 0.1815, 0.5493], ["Al", 0.0759, 0.3794, 0.6431], ["Si", 0.3748, 0.1293, 0.5102], ["N", 0.0626, 0.5529, 0.9672], ["N", 0.1519, 0.6894, 0.8533], ["Al", 0.0052, 0.7454, 0.8761], ["N", 0.5055, 0.7582, 0.6053], ["Al", 0.783, 0.3819, 0.8208], ["O", 0.5277, 0.7963, 0.7553], ["Al", 0.7492, 0.8885, 0.5743], ["Al", 0.9564, 0.5066, 0.9305], ["Al", 0.5134, 0.364, 0.7436], ["O", 0.6641, 0.3385, 0.5588], ["Si", 0.6011, 0.4954, 0.8659], ["O", 0.6831, 0.1171, 0.995], ["N", 0.9056, 0.2496, 0.6984], ["Al", 0.6835, 0.4553, 0.5866], ["O", 0.4513, 0.9912, 0.6085], ["Si", 0.6429, 0.7801, 0.8701], ["N", 0.0113, 0.2501, 0.6162], ["O", 0.826, 0.4303, 0.6056], ["Si", 0.2782, 0.3058, 0.7813], ["O", 0.8831, 0.6627, 0.6716], ["O", 0.9797, 0.9033, 0.8516], ["Si", 0.4332, 0.8682, 0.7238], ["O", 0.7192, 0.4019, 0.488], ["O", 0.5379, 0.5374, 0.761], ["N", 0.5035, 0.4564, 0.833], ["O", 0.1392, 0.2986, 0.6835], ["Al", 0.0307, 0.6767, 0.7916], ["Al", 0.3306, 0.7827, 0.5047], ["Al", 0.2678, 0.559, 0.5516], ["O", 0.3826, 0.4663, 0.9727], ["Al", 0.6379, 0.52, 0.5029], ["N", 0.7094, 0.91, 0.9611], ["O", 0.2067, 0.245, 0.9041], ["Al", 0.8467, 0.5139, 0.6522], ["O", 0.8351, 0.9411, 0.5324], ["Si", 0.6173, 0.6705, 0.5936], ["Si", 0.7758, 0.3853, 0.9137], ["N", 0.959, 0.7984, 0.9268], ["N", 0.1324, 0.2909, 0.7736], ["O", 0.2443, 0.0908, 0.4967], ["O", 0.354, 0.4028, 0.9003], ["O", 0.9393, 0.6472, 0.7529], ["O", 0.6189, 0.6421, 0.9783], ["N", 0.7331, 0.2534, 0.9273], ["Al", 0.0704, 0.0212, 0.8426], ["Al", 0.1899, 0.8116, 0.6517], ["N", 0.5973, 0.7908, 0.8246], ["O", 0.1274, 0.5908, 0.5421], ["O", 0.4217, 0.2434, 0.6416], ["O", 0.5586, 0.8008, 0.9073], ["N", 0.1042, 0.2646, 0.478], ["O", 0.3928, 0.2578, 0.4936], ["Al", 0.0244, 0.6595, 0.6545], ["Al", 0.2653, 0.2796, 0.6507], ["Si", 0.2486, 0.7212, 0.8144], ["Al", 0.6519, 0.5993, 0.9313], ["Si", 0.5291, 0.2702, 0.673], ["Al", 0.9014, 0.3101, 0.5812], ["O", 0.1603, 0.4376, 0.8701], ["O", 0.3745, 0.8307, 0.4585], ["N", 0.5205, 0.2549, 0.7894], ["O", 0.792, 0.918, 0.8002], ["O", 0.6397, 0.6213, 0.4625], ["Al", 0.3673, 0.7448, 0.5815], ["O", 0.0756, 0.061, 0.7334], ["Si", 0.7045, 0.0599, 0.9506], ["N", 0.3891, 0.9771, 0.7557], ["Al", 0.9605, 0.1639, 0.6616], ["Si", 0.1077, 0.1462, 0.595], ["O", 0.5298, 0.4079, 0.6869]]}, "definitions": "The barrier for holes is the channel's valence edge less the insulator's, and that for electrons is the insulator's conduction edge less the channel's. By our own rule, the glass's valence edge passes over one filled level for every 20 anions, which in oxides usually puts it 0.2 to 0.7 eV under the highest, and with nitrogen can put it further. Its conduction edge passes over up to as many empty levels that are spread over fewer than ten atoms.", "run_times": ["r²SCAN and HSE06 on the channel's crystal in our DFT code (8 atoms): 28 s on 16 vCPUs (AMD EPYC).", "melt, quench and vibrations of the glass with PET-MAD, 6 runs (124 atoms): 3,126 to 3,215 s each on 4 vCPUs (AMD EPYC).", "r²SCAN relaxation of the glass in our DFT code, 6 runs (124 atoms): 217 to 723 s each on 16 vCPUs (AMD EPYC).", "levels of the glass in our DFT code, once with HSE06 and twice with dielectric-dependent PBE0, 6 runs (124 atoms): 172 to 326 s each on 16 vCPUs (AMD EPYC, Intel Xeon).", "melt and quench of the insulator on the channel with PET-MAD, 10 runs (272 atoms): 812 to 1,761 s each on 16 vCPUs (AMD EPYC, Intel Xeon).", "r²SCAN relaxation of the stack in our DFT code, 10 runs (272 atoms): 129 to 688 s each on 16 vCPUs (AMD EPYC, Intel Xeon)."]}